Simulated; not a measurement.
{"formula": "MoRhPt4", "space_group": "C2/m", "property": "magnetic ground state among collinear orders", "method": {"name": "r²SCAN", "program": "dft", "known_error": "On metals with no moment on V to Ni or in an f shell in our tests, it told rightly whether a magnet has a net moment or is an antiferromagnet in 4 of 7, gave moments to 7 of 18 that have no magnetic order, and made weak magnets' moments several times too large. Its competing phases and elements may have used any of our builds. Put on one zero, their energies agreed within 0.13 meV per atom in nine of ten, but about one magnetic run in fifty ended in another state."}, "notes": ["The values leave out spin–orbit coupling."], "structure": {"cell": {"a": 4.786, "b": 8.315, "c": 4.792, "beta": 109.93}, "sites": [["Mo", "2a", 0, 0, 0], ["Rh", "2d", 0, 0.5, 0.5], ["Pt", "4g", 0, 0.3356, 0], ["Pt", "4h", 0, 0.1626, 0.5]], "relaxed_in": "r²SCAN", "starting_structure": "a calculated one from the Alexandria database"}, "values": {"magnetic_order": "none", "kind_of_order_is_decided_in_this_method": true, "net_moment_μB_per_formula_unit": 0.0}, "ground_state": {"method": "r²SCAN", "program": "dft", "energy_above_hull_meV_per_atom": 43}, "notes_on_the_results": {"notes": ["No lower state came from starting with parallel or opposed spins."]}}